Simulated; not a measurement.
{"formula": "KMoP2O7", "space_group": "P2_1/c", "property": "magnetic ground state among collinear orders", "method": {"name": "r²SCAN+U (U = 2.7 eV on Mo)", "program": "dft", "known_error": "On oxides and halides with a U in our tests, it told rightly whether a magnet has a net moment or is an antiferromagnet in 158 of 184, missed measured ordered moments by 0.3 μB on average, and gave an order to 10 of 11 that really have none. Its competing phases and elements may have used any of our builds. Put on one zero, their energies agreed within 0.13 meV per atom in nine of ten, but about one magnetic run in fifty ended in another state."}, "notes": ["The moments are spins alone, and a site's is that within a sphere whose radius is about 0.4 of its atom's shortest bond. That holds only a third to three quarters of a 4d or 5d ion's spin.", "The gap in r²SCAN+U may be too narrow, but a U on Mo or W can also open a gap in a crystal that is really a metal."], "caution": "Some of these results are doubtful; see the notes after them.", "values": {"magnetic_order": "antiferromagnetic", "kind_of_order_is_decided_in_this_method": true, "net_moment_μB_per_formula_unit": 0.0, "site_moments_μB": {"Mo": [1.74, -1.74]}, "list_of_orders": [{"order": "the ground state's order (spins opposed in all of the Mo–Mo pairs at 5.15 Å, none at 5.18 Å and all at 5.25 Å)", "energy_meV_per_magnetic_atom": -1.6}, {"order": "spins opposed in none of the Mo–Mo pairs at 5.15 Å, all at 5.18 Å and none at 5.25 Å", "energy_meV_per_magnetic_atom": -1.4}, {"order": "spins opposed in none of the Mo–Mo pairs at 5.15 Å, none at 5.18 Å and all at 5.25 Å", "energy_meV_per_magnetic_atom": -0.9}, {"order": "spins opposed in all of the Mo–Mo pairs at 5.15 Å, all at 5.18 Å and all at 5.25 Å", "energy_meV_per_magnetic_atom": -0.7}, {"order": "parallel spins", "energy_meV_per_magnetic_atom": 0}]}, "structure": {"cell": {"a": 7.395, "b": 10.463, "c": 8.411, "beta": 107.02}, "sites": [["K", "4e", 0.1738, 0.1753, 0.0591], ["Mo", "4e", 0.2333, 0.5996, 0.2602], ["P", "4e", 0.1318, 0.6011, 0.8259], ["P", "4e", 0.445, 0.6404, 0.6961], ["O", "4e", 0.0102, 0.0017, 0.2171], ["O", "4e", 0.0728, 0.7317, 0.7462], ["O", "4e", 0.1295, 0.5972, 0.0028], ["O", "4e", 0.3203, 0.6059, 0.5245], ["O", "4e", 0.345, 0.5739, 0.8229], ["O", "4e", 0.3574, 0.0847, 0.761], ["O", "4e", 0.4603, 0.7172, 0.2378]], "relaxed_in": "r²SCAN+U (U = 2.7 eV on Mo)", "starting_structure": "a measured one from the Crystallography Open Database"}, "ground_state": {"method": "r²SCAN+U", "program": "dft", "energy_above_hull_meV_per_atom": 0}, "notes_on_the_results": {"notes": ["By their coarse meshes of k-points, the list's energies can be several meV off.", "Spins are opposed in all of the Mo–Mo pairs at 5.15 Å and in none at 5.18 Å. The spins form (1 0 −2) layers 1.7 to 2.3 Å apart, two up and two down.", "This is the lowest state found from 14 collinear starts. The list's distances and energies, per Mo, are from rougher runs with fewer k-points, on the structure relaxed from parallel spins. With the full k-points, and relaxed only where that promised a gain, this state lies 1.6 meV per Mo below parallel spins. Relaxing this order promised next to no gain, so its structure is the one to which the parallel start relaxed. The list leaves out further states, from −0.6 up."]}}